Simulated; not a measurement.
{"formula": "SrDy2S4", "space_group": "Pnma", "property": "relaxed structure and formation energy", "method": {"name": "r²SCAN", "program": "our DFT code", "known_error": "On compounds of trivalent lanthanides with 4f in the core in our tests, it missed measured volumes by 1.5% and five formation enthalpies by 0.1 eV per atom on average. Its competing phases and elements may have used any of our builds. Put on one zero, their energies agreed within 0.13 meV per atom in nine of ten, but about one magnetic run in fifty ended in another state."}, "notes": ["A learned potential took the relaxation's first steps, and DFT finished it. No distortion of lower symmetry was looked for, except any that an order of spins or orbitals brings, so the crystal may be unstable against one.", "The hull is built from a list of measured and predicted phases of these elements, in the same method. Most of those were relaxed by a learned potential and then loosely by DFT, which in a few left the potential's cell as it was.", "A label such as Dy1 counts that element's sites, in the structure's order.", "Dy is calculated as trivalent, with its 4f electrons held in the core, so their moment and levels are left out. Its PAW file is pslibrary's, regenerated with an added f projector that was set by agreement with VASP.", "Holding 4f in the core leaves false steps in formation energy from one lanthanide to the next. The energy above the hull mostly cancels these steps. A frozen 4f shell overstates the lanthanides' contraction. In our r²SCAN tests against measured cells, insulators' volumes were typically 2% too large with Pr or Nd and 1 to 2% too small with Dy to Tm, against 0.5% too large with Y, La or Lu.", "The gap in r²SCAN is usually too narrow, but the 4f levels that are left out, above all Pr's and Tb's, can really lie inside a wide gap, and make the real one narrower still."], "structure": {"cell": {"a": 12.018, "b": 3.986, "c": 14.331}, "sites": [["Sr", "4c", 0.2421, 0.25, 0.1619], ["Dy", "4c", 0.0674, 0.25, 0.3897], ["Dy", "4c", 0.0813, 0.25, 0.8992], ["S", "4c", 0.0859, 0.25, 0.5783], ["S", "4c", 0.2929, 0.25, 0.8259], ["S", "4c", 0.3704, 0.25, 0.5272], ["S", "4c", 0.4767, 0.25, 0.284]], "relaxed_in": "r²SCAN", "before_relaxation": {"source": "a calculated one from the Materials Project", "space_group": "Pnma", "cell": {"a": 12.011, "b": 3.988, "c": 14.324}, "sites": [["Sr", "4c", 0.2433, 0.25, 0.1611], ["Dy", "4c", 0.0693, 0.25, 0.3899], ["Dy", "4c", 0.0797, 0.25, 0.8986], ["S", "4c", 0.0847, 0.25, 0.5786], ["S", "4c", 0.2914, 0.25, 0.8257], ["S", "4c", 0.3698, 0.25, 0.5261], ["S", "4c", 0.479, 0.25, 0.2839]]}}, "values": {"formation_energy_eV_per_atom": -2.464, "energy_above_hull_meV_per_atom": 0, "band_gap_eV": 2.18, "gap_is_direct": true, "least_direct_gap_eV": 2.18, "density_g_per_cm3": 5.23, "volume_Å3_per_atom": 24.52, "magnetic_order_without_4f_moments": "none", "dimensions_of_bonding": 3, "is_polar": false, "nearest_neighbours_Å": {"Dy–S": 2.68, "Sr–S": 3.09}, "neighbours": {"Sr": "8 S at 3.09 to 3.32 Å", "Dy1 and Dy2": "6 S at 2.68 to 2.77 Å [DyS₆ octahedron, angles 83 to 106°]", "S1, S2 and S3": "3 Dy at 2.71 to 2.77 Å and 2 Sr at 3.09 to 3.11 Å", "S4": "3 Dy (2 at 2.68 and 1 at 2.72 Å) and 2 Sr at 3.28 and 3.32 Å"}, "shortest_distances_of_other_pairs_Å": {"Sr–Dy": 3.88, "Sr–Sr": 3.99, "Dy–Dy": 3.99}, "lowest_mixture_of_other_formulas": [{"formula": "Dy2S3", "space_group": "Ia-3", "share_of_atoms": 0.714, "formation_energy_eV_per_atom": -2.412, "structure_is_by_analogy": true}, {"formula": "SrS", "space_group": "Fm-3m", "share_of_atoms": 0.286, "formation_energy_eV_per_atom": -2.464, "structure_is_from": "the Materials Project"}], "energy_above_that_mixture_meV_per_atom": -37}, "measured": ["Measured: density 5.29 g/cm³ (CaFe2O4 type, X-ray density)."], "notes_on_the_results": {"notes": ["Through its 8 S, Sr shares faces with 2 Sr and 2 Dy, edges with 5 Dy, and corners with 2 Sr and 8 Dy. Through its 6 S, Dy1 shares faces with 2 Sr, edges with 4 Dy, and corners with 6 Sr and 4 Dy (Dy–S–Dy 116 to 132°). Through its 6 S, Dy2 shares edges with 5 Sr and 4 Dy, and corners with 2 Sr and 4 Dy (Dy–S–Dy 116 to 132°).", "The formation energy is relative to fcc Sr (ferromagnetic in r²SCAN, unlike the real metal; the moments lower that metal by about 8 meV per Sr atom), hcp Dy (taken without spin, though weak 5d moments would lower that metal by about 20 meV per atom in r²SCAN with 4f frozen) and orthorhombic S₈.", "Learned potentials relaxed some other structures of this formula and put them higher, and DFT didn't calculate them. The nearest is in space group I-42d, and is estimated to lie about 75 meV per atom higher.", "The relaxed crystal is itself among the listed phases, one from the Materials Project, and the Materials Project or the COD lists a sample in its space group.", "No moments survive from a start with parallel spins.", "The band gap is direct, at Γ."]}, "run_times": {"relaxation_and_ground_state": ["The learned potential PET-OMat, first guess at the structure, which DFT may not use (28 atoms): 11 s on 4 vCPUs (AMD EPYC).", "Our DFT code, r²SCAN single point (28 atoms, 12 k-points, spin-polarised): 39 s on 4 vCPUs (AMD EPYC).", "Our DFT code, r²SCAN single point (28 atoms, 56 k-points): 17 s on 16 vCPUs (AMD EPYC).", "Our DFT code, r²SCAN relaxation (28 atoms, 12 k-points, 5 steps): 19 s on 16 vCPUs (AMD EPYC).", "Our DFT code, r²SCAN single point with band energies (28 atoms, 12 k-points, bands at 45 k-points): 22 s on 16 vCPUs (AMD EPYC).", "Our DFT code, r²SCAN single point with band energies (28 atoms, 12 k-points, bands at 4 k-points): 24 s on 4 vCPUs (AMD EPYC).", "Together these used 20 vCPU-minutes."]}}